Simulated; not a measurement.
{"formula": "Ba(N3)Cl", "space_group": "P2_1/m", "property": "lattice thermal conductivity", "of": {"temperature_K": 600}, "method": {"name": "the phonons' Boltzmann equation with three-phonon, four-phonon and isotope scattering, and wave-like tunnelling between branches, on forces from r²SCAN", "program": "The DFT code, phono3py 4.13 and FourPhonon 1.3, with our own scripts for the force constants", "known_error": "In our tests near 300 K, some in PBEsol, crystals that were too anharmonic for this method or had imaginary modes came out at 0.3 to 4 times the measured value."}, "notes": ["The crystal is taken as perfectly ordered, and any mixing of its elements on one kind of site, as in a solid solution, would usually lower the conductivity, and greatly if their masses differ widely.", "Wavevectors q are in the reciprocal axes of the conventional cell.", "The remaining notes are on the crystal's structure and ground state.", "r²SCAN makes azides too stable beside N₂. So an azide can seem stable though the real one would release energy by giving off N₂.", "The gap in r²SCAN is typically 20 to 30% too narrow, by our tests."], "caution": "Some of these results are doubtful; see the notes after them.", "structure": {"cell": {"a": 5.6, "b": 4.519, "c": 7.838, "beta": 101.45}, "sites": [["Ba", "2e", 0.1842, 0.25, 0.2625], ["N", "2e", 0.1388, 0.25, 0.8788], ["N", "2e", 0.3457, 0.25, 0.8669], ["N", "2e", 0.5507, 0.25, 0.8572], ["Cl", "2e", 0.7373, 0.25, 0.4467]], "relaxed_in": "r²SCAN", "starting_structure": "a calculated one from the Materials Project"}, "values": {"conductivity_W_per_m_K": null}, "ground_state": {"method": "r²SCAN", "program": "dft", "energy_above_hull_meV_per_atom": 20, "magnetic_order": "none"}, "notes_on_the_results": {"notes": ["The conductivity isn't settled, since the calculation gives its phonons a mean width of 19.3% of their frequencies, counting none as over 100%, which is too wide for the method, whose limit is 8%. That width may be the method's error, since the crystal has stiff bonds, with phonons up to 2198 cm⁻¹, and where such bonds swing, as in a molecular ion, this method can overstate four-phonon scattering. Without four-phonon scattering, whose calculated rates are unsure once they are so high, the mean width would be 3.8%. The fitted force constants give no imaginary phonon.", "The solution itself came to 1.19 W/(m K), as a mean over directions. That and the figures below may be far off, and count as no values. In our tests, crystals that were too anharmonic mostly came out at 0.4 to 0.9 times their measured conductivities, but CuI at 4 times. The force constants were fitted to the forces in 142 randomly displaced supercells, with Born charges found by perturbation theory with r²SCAN.", "By direction, the solution came to 1.91 W/(m K) along a, 0.89 along b and 0.85 along c, and its principal values are 0.74, 0.89 and 1.92. The lowest lies 6° from the normal to a and b.", "The heat capacity is 1.86 MJ/(m³ K). In displacements as large as classical thermal motion's, the cubic forces are 24% of the harmonic ones. The strongest bonds set that figure, which says little of a loosely held atom. Over all the modes, most of which carry little heat, the phonons' widths are on average 19.3% of their frequencies, and would be 3.8% without four-phonon scattering. Four-phonon collisions make 19% of the scattering of those that carry the heat.", "Half of the heat is carried by phonons below 45 cm⁻¹, and nine tenths below 100, in a spectrum that reaches 2198 and whose widest gap runs from 1387 to 2122. Half is carried by free paths of over 6.3 nm, in modes that hold 1.1% of the heat capacity. Half is carried by phonons that are faster than 2.1 km/s, and half by those that live longer than 2.7 ps. These medians follow whichever modes still carry the heat, so more scattering can raise them. Those figures are of the mean over directions. In the worst one, half of the heat is carried by modes that hold 0.44% of the heat capacity, and the carriers' velocities have a median component that way of 1.6 km/s, and their lifetimes a median of 3.6 ps. In the best, those are 0.84%, 1.7 km/s and 2.2 ps.", "By frequency, in steps of 20 cm⁻¹ from zero, the shares of the heat are 11, 33, 23, 15, 8, 3 and 2%, with 5% above 140. By branch, counted from the lowest at each wavevector, the first 6 carry 26, 21, 27, 7, 9 and 3%, and the other 24 together 7%.", "These are the 8 modes with the largest shares of the heat on this mesh of 1,001 wavevectors, each with its number of equivalent wavevectors, its frequency, speed and lifetime, and their joint share: branch 3 at q = (0, 1/13, 0), ×2, 22 cm⁻¹, 3.9 km/s, 17 ps, 2.8%; branch 3 at q = (0, 0, 1/7), ×2, 23 cm⁻¹, 3.7 km/s, 16 ps, 2.7%; branch 3 at q = (1/11, 0, 0), ×2, 26 cm⁻¹, 4.7 km/s, 9.7 ps, 2.2%; branch 3 at q = (1/11, 0, −1/7), ×2, 33 cm⁻¹, 4.5 km/s, 9.1 ps, 2.0%; branch 3 at q = (1/11, 1/13, 0), ×4, 35 cm⁻¹, 4.3 km/s, 4.8 ps, 1.6%; branch 1 at q = (0, 0, 1/7), ×2, 13 cm⁻¹, 2.0 km/s, 33 ps, 1.6%; branch 3 at q = (1/11, 1/13, −1/7), ×4, 40 cm⁻¹, 4.2 km/s, 4.8 ps, 1.5%; branch 1 at q = (0, 1/13, 1/7), ×4, 16 cm⁻¹, 2.0 km/s, 19 ps, 1.5%. The modes nearest Γ also stand for the longer waves that the mesh misses, so their shares, and those of the lowest frequencies, depend on the mesh. The four-phonon rates are sampled at random, so the lifetime and share of a mode that is scattered mostly that way can be far off.", "It would be 32% higher without four-phonon scattering, the same with one isotope of each element, and the same by relaxation times, which treat every collision as resisting the flow. Tunnelling between modes gives 40% of it, or 0.47 W/(m K), which is left out of the shares of the heat above. Our own correction for the longest sound waves, which phono3py's mesh samples poorly, gives 7% of the conductivity. In grains of 100 nm, whose walls scatter every phonon, it is 1.09 W/(m K), or 92% as much. That includes 0.47 W/(m K) of tunnelling, which was calculated again with the walls' scattering added to the modes' widths. Of the heat in those grains, tunnelling aside, half is carried below 50 cm⁻¹ and nine tenths below 103, and the lowest three branches carry 71%. With tunnelling, the conductivity within such a grain is 1.81 W/(m K) along a, 0.80 along b and 0.75 along c. Tunnelling isn't calculated again for the mean values without four-phonon scattering and with one isotope of each element, but is held at 0.47 W/(m K).", "By the fitted force constants, the lowest optical mode at Γ is 63 cm⁻¹, moving the atoms mostly along a, with 84% of its kinetic energy on Ba and 11% on N; and the lowest mode of the waves that double the cell, at q = (0, 0, 1/2), is 34 cm⁻¹, moving the atoms mostly along a, with 72% of its kinetic energy on Ba and 20% on Cl. Under 40 cm⁻¹ the fit can be off by tens of cm⁻¹, and can hide a weak instability. A mode can be low because its atoms are heavy, so these shares needn't show which atom is held most loosely.", "At 600 K its phonons are strongly damped. Heat then also shifts their frequencies, which is left out, and can change the value by a third or more. The widths and the four-phonon share may be too high, and the conductivity too low, since the crystal has stiff bonds, with phonons up to 2198 cm⁻¹, and where such bonds swing, as in a molecular ion, this method can overstate four-phonon scattering.", "A separate calculation of its harmonic spectrum, by frozen waves, found no imaginary mode at its own wavevectors."]}, "run_times": {"this_property": ["Drawing of randomly displaced supercells: 2 s on 4 vCPUs (Intel Xeon).", "r²SCAN single point, 104 runs: from 6 s (30 atoms, 6 k-points) to 20 s (40 atoms, 2×2×2 k-mesh) on 4 vCPUs (AMD EPYC), summing to 21 min.", "r²SCAN single point, 42 runs (50 atoms): from 5 s to 11 s (both of those: 2×2×2 k-mesh) on 16 vCPUs (AMD EPYC), summing to 5.5 min.", "r²SCAN DFPT permittivity and Born charges with their ground state (10 atoms, 48 k-points, further k-points of its own for the field's response): 10 s on 16 vCPUs (AMD EPYC).", "phono3py and FourPhonon, phonon Boltzmann transport with three-phonon scattering and randomly sampled four-phonon processes, after a fit of force constants to given forces (10 atoms, 1,001 three-phonon q-points): 6.2 min on 16 vCPUs (AMD EPYC).", "Together these used 4.6 vCPU-hours."]}}